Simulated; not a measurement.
{"formula": "BiScIn2S6", "space_group": "P2_1/m", "property": "spin–orbit splittings at the band edges", "method": {"name": "r²SCAN with spin–orbit coupling", "program": "dft", "known_error": "In our tests on 11 semiconductors with no atom heavier than tellurium, r²SCAN's split-off energies were typically 5% under the measured ones (in Carrier and Wei, arXiv:cond-mat/0403409), while its gaps are usually too narrow, and its spin splittings have had only one test against measurement (Sakano et al., arXiv:1205.3005)."}, "notes": ["The bands, and so the gap, were made self-consistent with spin–orbit coupling, with no atom moved.", "The crystal has an inversion, which with time reversal keeps every level twofold, so no band's spins are split.", "Coordinates of k are in the reciprocal axes of the conventional cell.", "The remaining notes are on the crystal's structure and ground state.", "Without spin–orbit coupling, the gap in r²SCAN+rVV10 of a compound of Pb, Bi or Po can be far wider than the real one, as it is in PbTe and Bi₂Te₃.", "With spin–orbit coupling a gap in r²SCAN+rVV10 is usually too narrow, so it needn't be nearer the real one than the gap without."], "caution": "The crystal's structure or ground state is in some doubt; see the notes after the results.", "structure": {"cell": {"a": 11.284, "b": 3.818, "c": 12.759, "beta": 115.91}, "sites": [["Bi", "2e", 0.2114, 0.25, 0.1094], ["Sc", "2e", 0.1802, 0.25, 0.6107], ["In", "2e", 0.5974, 0.25, 0.1416], ["In", "2e", 0.9804, 0.25, 0.752], ["S", "2e", 0.0183, 0.25, 0.3935], ["S", "2e", 0.2332, 0.25, 0.8258], ["S", "2e", 0.5734, 0.25, 0.9182], ["S", "2e", 0.6722, 0.25, 0.3698], ["S", "2e", 0.7435, 0.25, 0.7293], ["S", "2e", 0.9682, 0.25, 0.0921]], "relaxed_in": "r²SCAN+rVV10", "starting_structure": "a calculated one from the Open Quantum Materials Database"}, "values": {"r²SCAN_gap_without_the_coupling_eV": 2.02, "r²SCAN_gap_with_the_coupling_eV": 1.76, "valence_top_at": "near k = (0.44, 0.14, −0.31)", "conduction_bottom_at": "zone-boundary point k = (0.5, 0, −0.5)", "valence_spin_splitting_meV": 0, "valence_spin_splitting_coefficient_α_eV_Å": 0, "conduction_spin_splitting_meV": 0, "conduction_spin_splitting_coefficient_α_eV_Å": 0}, "ground_state": {"method": "r²SCAN+rVV10", "program": "dft", "energy_above_hull_meV_per_atom": 76, "magnetic_order": "none"}, "notes_on_the_results": {"notes": ["Without the coupling, neither edge is a threefold level that lies clear of the other bands, so no split-off energy is given.", "The remaining notes are on the crystal's structure and ground state.", "The crystal's relaxation moved far from the starting structure."]}, "run_times": {"this_property": ["r²SCAN single point (20 atoms, 18 k-points): 14 s on 4 vCPUs (AMD EPYC).", "r²SCAN single point (20 atoms, 84 k-points): 8 s on 16 vCPUs (AMD EPYC).", "r²SCAN single point with band energies, 3 runs (20 atoms, 18 k-points): from 12 s (bands at 38 k-points) to 23 s (bands at 100 k-points) on 16 vCPUs (AMD EPYC), summing to 49 s.", "r²SCAN single point with band energies (20 atoms, 18 k-points, bands at 15 k-points): 22 s on 4 vCPUs (AMD EPYC).", "r²SCAN+SOC single point with band energies (20 atoms, 18 k-points, with a search for the band edges over many further k-points): 25 s on 16 vCPUs (AMD EPYC).", "Together these used 24 vCPU-minutes."]}}